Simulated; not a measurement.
{"formula": "TlIn4Br5", "space_group": "Immm", "property": "effective masses", "method": {"name": "r²SCAN+rVV10 without spin–orbit coupling or phonons, as the bare bands' conductivity masses, averaged over each edge's carriers at 300 K", "program": "The DFT code and BoltzTraP2 26.3.1", "known_error": "In our tests against HSE06 with spin–orbit coupling, r²SCAN's mean masses were 8% off for the electrons of 12 semiconductors and 13% off for the holes of nine, which were mostly too light."}, "notes": ["A carrier's mass is the harmonic mean over directions.", "The distance to the next band is the least at one k-point, among the states within 0.1 eV of the edge.", "Spin–orbit coupling on its heavy atoms can change the masses markedly.", "Coordinates of k are in the reciprocal axes of the conventional cell.", "The remaining notes are on the crystal's structure and ground state.", "Without spin–orbit coupling, the gap in r²SCAN+rVV10 of a halide of Tl or Pb is typically about 10% too narrow."], "structure": {"cell": {"a": 4.644, "b": 6.562, "c": 23.172}, "sites": [["Tl", "2a", 0, 0, 0], ["In", "4i", 0, 0, 0.2008], ["In", "4i", 0, 0, 0.4002], ["Br", "2d", 0.5, 0, 0.5], ["Br", "4j", 0.5, 0, 0.1013], ["Br", "4j", 0.5, 0, 0.3006]], "relaxed_in": "r²SCAN+rVV10", "starting_structure": "a calculated one from the Alexandria database"}, "values": {"electron_mass_mₑ": 0.29, "electron_masses_by_direction_mₑ": {"along c": 0.29, "along b": 0.29, "along a": 0.3}, "electron_density_of_states_mass_mₑ": 0.68, "effective_density_of_conduction_states_at_300_K_per_cm3": 1.4e+19, "conduction_bottom_at": "zone-boundary point k = (0, 0.5, 0.5)", "distance_to_the_next_conduction_band_eV": 0.34, "hole_mass_mₑ": 0.36, "hole_masses_by_direction_mₑ": {"along b": 0.3, "along a": 0.34, "along c": 0.48}, "hole_density_of_states_mass_mₑ": 0.69, "effective_density_of_valence_states_at_300_K_per_cm3": 1.4e+19, "valence_top_at": "zone-boundary point k = (0.5, 0.5, 0)", "distance_to_the_next_valence_band_eV": 0.26}, "ground_state": {"method": "r²SCAN+rVV10", "program": "dft", "energy_above_hull_meV_per_atom": 68, "magnetic_order": "none"}, "notes_on_the_results": {"notes": ["The conduction band comes within 0.02 eV of its bottom at the zone-boundary point k = (0.5, 0.5, 0) too."]}, "run_times": {"this_property": ["r²SCAN+rVV10 single point with band energies, 6 runs (10 atoms, 25 k-points): from 8 s (bands at 40 k-points) to 33 s (bands at 320 k-points) on 16 vCPUs (Intel Xeon), summing to 1.8 min.", "BoltzTraP2, band interpolation and Boltzmann transport (10 atoms, 4 bands, 523 irreducible k-points): 21 s on 4 vCPUs (Intel Xeon).", "Together these used 30 vCPU-minutes."]}}